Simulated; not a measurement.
{"formula": "Ba2SiO4", "space_group": "Pnma", "property": "core-level binding energy in X-ray photoemission", "of": {"line": "Si 2p3/2"}, "method": {"name": "HSE06 without the valence electrons' spin–orbit coupling, with a core electron taken out of one atom in a supercell of 56 atoms, and the valence electrons relaxed (ΔSCF)", "program": "dft", "known_error": "In our tests without moments, this calculation in HSE06 missed 25 measured lines of B to Ti by 0.45 eV on average, mostly on the low side."}, "notes": ["The hole leaves the supercell charged. The DFT code adds 0.63 eV for its periodic images, with the electrons' permittivity of 3.3 to 3.4 that it gives in r²SCAN.", "Counted from the valence band's top, an energy tells as much of that top as of the atom's charge, and a spectrum that is counted from the Fermi level would lie higher.", "The energies are the calculation's own, with no measured line to set their scale. In the supercell, the DFT code's search for a lower state of the electrons was off. Satellites, vibrations and surfaces are left out.", "The remaining notes are on the crystal's structure and ground state.", "The gap in r²SCAN is typically 20 to 30% too narrow, by our tests."], "values": {"binding_energy_from_the_valence_band_top_eV": 97.66, "counted_from": "the valence band's top"}, "structure": {"cell": {"a": 7.521, "b": 5.802, "c": 10.257}, "sites": [["Ba", "4c", 0.0086, 0.25, 0.1943], ["Ba", "4c", 0.3389, 0.25, 0.9155], ["Si", "4c", 0.272, 0.25, 0.5794], ["O", "4c", 0.1941, 0.25, 0.4291], ["O", "4c", 0.4885, 0.25, 0.584], ["O", "8d", 0.1929, 0.0189, 0.6498]], "relaxed_in": "r²SCAN", "starting_structure": "a calculated one from the Materials Project"}, "ground_state": {"method": "r²SCAN", "program": "dft", "energy_above_hull_meV_per_atom": 0, "magnetic_order": "none"}, "notes_on_the_results": {"notes": ["The same calculation in plain r²SCAN gives 100.15 eV. Part of that difference is the core's own, and alike in all of the element's crystals."]}, "run_times": {"this_property": ["HSE06 single point (28 atoms, 16 k-points): 28 s on 16 vCPUs (AMD EPYC).", "r²SCAN DFPT permittivity and Born charges with their ground state (28 atoms, 24 k-points, 24-point k-mesh for the density and further k-points of its own for the field's response): 16 s on 16 vCPUs (AMD EPYC).", "pydefect, image-charge correction: 2 s on 4 vCPUs (AMD EPYC).", "HSE06 ΔSCF core-level binding energy from a ground state and a spin-polarised core-hole run (56 atoms, 8 k-points): 8.7 min on 32 vCPUs (AMD EPYC).", "r²SCAN single point (28 atoms, 16 k-points): 15 s on 4 vCPUs (AMD EPYC).", "r²SCAN ΔSCF core-level binding energy from a ground state and a spin-polarised core-hole run (56 atoms, 8 k-points): 48 s on 16 vCPUs (AMD EPYC).", "Together these used 5.1 vCPU-hours."]}}